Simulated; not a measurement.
{"formula": "AgCrTiS4", "space_group": "Cm", "property": "band gap and magnetic moments under pressure", "method": {"name": "r²SCAN, from cells of slightly less and more volume with the shape and atoms relaxed, at 0 K", "program": "dft", "known_error": "In our tests of r²SCAN on nine mostly stiff crystals without moments, the gap's dE/d ln V was on average 1.0 eV from the measured one and its dE/dP 7 meV per GPa, though a soft crystal's error per GPa can be many times that, and those tests say nothing of a magnet's slopes."}, "notes": ["The remaining notes are on the crystal's structure and ground state.", "r²SCAN can choose the wrong magnetic order, or give one to a crystal that really has none."], "caution": "The crystal's structure or ground state is in some doubt; see the notes after the results.", "values": {"gap_slope_with_pressure_meV_per_GPa": -33.6, "gap_slope_with_log_volume_eV": 1.93, "least_direct_gap_slope_with_log_volume_eV": 1.62, "log_moment_slope_with_log_volume": 0.2, "hydrostatic_bulk_modulus_GPa": 57.6}, "structure": {"cell": {"a": 14.007, "b": 3.484, "c": 5.982, "beta": 114.79}, "sites": [["Ag", "2a", 0, 0, 0], ["Cr", "2a", 0.2523, 0, 0.2697], ["Ti", "2a", 0.7474, 0, 0.7314], ["S", "2a", 0.1362, 0, 0.48], ["S", "2a", 0.3532, 0, 0.0296], ["S", "2a", 0.6485, 0, -0.0042], ["S", "2a", 0.8617, 0, 0.5324]], "relaxed_in": "r²SCAN", "starting_structure": "a calculated one from the Materials Project"}, "ground_state": {"method": "r²SCAN", "program": "dft", "energy_above_hull_meV_per_atom": 13, "band_gap_eV": 0.51, "magnetic_order": "antiferromagnetic"}, "notes_on_the_results": {"notes": ["With 2% less and more volume (steps of 0.02 in ln V), and the shape and atoms relaxed, in the same magnetic order, the pressure changes by +1.22 and −1.09 GPa, which is a bulk modulus of 57.6 GPa. Each 1% of volume changes a by 0.59%, b by 0.20% and c by 0.25%, and the angles too.", "The r²SCAN gap changes by −39 meV when squeezed and by +39 meV when stretched, so dE/d ln V is 1.93 eV and dE/dP is −33.6 meV per GPa.", "The least direct gap changes by −32 meV when squeezed and by +32 meV when stretched, so its dE/d ln V is 1.62 eV and its dE/dP is −28.0 meV per GPa.", "The integral of the spin density's size, which is 0.49 μB per atom, changes by −0.41% when squeezed and by +0.39% when stretched, so d ln m/d ln V is 0.20.", "The remaining notes are on the crystal's structure and ground state.", "Another structure of this formula, one from the Materials Project in space group I2_12_12_1, lies 9 meV per atom below the crystal.", "Without a U, the gap in r²SCAN of a compound with moments on an open d shell can be several times too narrow."]}, "run_times": {"this_property": ["r²SCAN relaxation in a fixed cell, 9 runs (14 atoms, 180 k-points, spin-polarised): from 24 s (3 steps) to 51 s (5 steps) on 16 vCPUs (AMD EPYC), summing to 5.3 min.", "r²SCAN single point with band energies, 3 runs (14 atoms, 180 k-points, spin-polarised): from 17 s (bands at 37 k-points) to 25 s (bands at 62 k-points) on 16 vCPUs (AMD EPYC), summing to 63 s.", "Together these used 1.7 vCPU-hours."]}}